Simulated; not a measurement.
{"formula": "LiRuGa2", "space_group": "Fm-3m", "property": "relaxed structure and formation energy", "method": {"name": "r²SCAN", "program": "dft", "known_error": "On alloys and other crystals with few anions or none in our tests, it missed measured formation enthalpies by 0.05 eV per atom and volumes by 1.5% on average. Its competing phases and elements may have used one too. Put on one zero, their energies agreed within 0.13 meV per atom in nine of ten, but about one magnetic run in fifty ended in another state."}, "notes": ["A learned potential took the relaxation's first steps, and DFT finished it. No distortion of lower symmetry was looked for, except any that an order of spins or orbitals brings, so the crystal may be unstable against one.", "The hull is built from a list of measured and predicted phases of these elements, in the same method. Most of those were relaxed by a learned potential and then loosely by DFT, which in a few left the potential's cell as it was.", "In our tests the cohesive energies of 22 transition metals missed by 0.4 eV per atom on average, and a compound carries its elements' errors in proportion.", "The states at the Fermi level are averaged over about 0.1 eV.", "The formation energy is relative to bcc Li, hcp Ru and α-Ga.", "A real form can lie above another if it is made at high pressure or temperature. DFT can also misrank two forms, as r²SCAN puts rutile above anatase, and hcp Co above bcc."], "caution": "Some of these results are doubtful; see the notes after them.", "values": {"formation_energy_eV_per_atom": -0.356, "energy_above_hull_meV_per_atom": 50, "cohesive_energy_eV_per_atom": 3.74, "band_gap_eV": 0.0, "states_at_fermi_level_per_eV_per_atom": 0.39, "unenhanced_sommerfeld_coefficient_mJ_per_K2_per_mol_of_atoms": 0.91, "density_g_per_cm3": 7.61, "volume_Å3_per_atom": 13.51, "magnetic_order": "none", "dimensions_of_bonding": 3, "is_polar": false, "nearest_neighbours_Å": {"Li–Ga": 2.6, "Ru–Ga": 2.6}, "neighbours": {"Li": "8 Ga at 2.60 Å and 6 Ru at 3.00 Å", "Ru": "8 Ga at 2.60 Å and 6 Li at 3.00 Å", "Ga": "4 Ru at 2.60 Å, 4 Li at 2.60 Å and 6 Ga at 3.00 Å"}, "lowest_mixture_of_other_formulas": [{"formula": "LiRu3Ga4", "space_group": "P4/mmm", "share_of_atoms": 0.571, "formation_energy_eV_per_atom": -0.393, "structure_is_from": "our own calculations"}, {"formula": "Li5Ga4", "space_group": "P-3m1", "share_of_atoms": 0.321, "formation_energy_eV_per_atom": -0.366, "structure_is_from": "the Materials Project"}, {"formula": "RuGa2", "space_group": "Fddd", "share_of_atoms": 0.107, "formation_energy_eV_per_atom": -0.439, "structure_is_from": "the Materials Project"}], "energy_above_that_mixture_meV_per_atom": 33}, "measured": ["Measured at an unlisted temperature: a = 6.077 Å (Czybulka et al., Journal of the Less-Common Metals 161, 303, 1990; COD 1527268). The relaxed volume is 3.7% smaller.", "Measured: volume 14.03 Å³/atom (diffraction)."], "structure": {"cell": {"a": 6.001}, "sites": [["Li", "4a", 0, 0, 0], ["Ru", "4b", 0.5, 0.5, 0.5], ["Ga", "8c", 0.25, 0.25, 0.25]], "relaxed_in": "r²SCAN", "before_relaxation": {"source": "a measured one from the Crystallography Open Database", "space_group": "Fm-3m", "cell": {"a": 6.077}, "sites": [["Li", "4a", 0, 0, 0], ["Ru", "4b", 0.5, 0.5, 0.5], ["Ga", "8c", 0.25, 0.25, 0.25]]}}, "notes_on_the_results": {"notes": ["The crystal lies 50 meV per atom above another structure of this formula, one from OQMD in space group P4/mmm. That structure has a formation energy of −0.405 eV per atom and 13.6 Å³ per atom, and is listed with 4 atoms in its primitive cell. On its own mesh of k-points, that structure's gap is zero in r²SCAN.", "The relaxed crystal is itself among the listed phases, one from the Materials Project, and the Materials Project or the COD lists a sample in its space group.", "No lower state came from starting with parallel or opposed spins."]}, "run_times": {"relaxation_and_ground_state": ["r²SCAN single point, 7 runs: from 4 s (4 atoms, 9×9×9 k-mesh, light settings) to 11 s (8 atoms, 432 k-points, spin-polarised, light settings) on 4 vCPUs (AMD EPYC), summing to 45 s.", "r²SCAN relaxation, 2 runs (4 atoms): 6 s (9×9×9 k-mesh, 2 steps) and 11 s (16×16×16 k-mesh, 4 steps) on 4 vCPUs (AMD EPYC).", "r²SCAN single point with band energies (4 atoms, 9×9×9 k-mesh, bands at 145 k-points): 7 s on 4 vCPUs (AMD EPYC).", "Together these used 4.6 vCPU-minutes."]}}